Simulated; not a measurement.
{"formula": "NH4MnAs3S6", "space_group": "R3", "property": "refractive index and optical absorption", "method": {"name": "r²SCAN by independent particles, moved to HSE06's gap, without excitons, local fields, phonons or spin–orbit coupling", "program": "dft", "known_error": "We have no test on magnets, and in our tests on 54 other crystals with direct gaps over 1.2 eV, it missed the refractive index measured below the gap by 3% on average."}, "notes": ["In a magnet one shift for all transitions is crude, and those within an ion's own shell, which colour many such crystals, are missing.", "The onsets share the error of HSE06's gap. In our tests on eight chalcogenides of divalent manganese, HSE06 missed the measured gap by 0.3 eV on average, and was about 1 eV too narrow in the one oxide.", "The remaining notes are on the crystal's structure and ground state.", "r²SCAN can choose the wrong magnetic order, or give one to a crystal that really has none."], "caution": "Some of these results are doubtful; see the notes after them.", "structure": {"cell": {"a": 9.262, "c": 11.117}, "sites": [["N", "3a", 0, 0, 0], ["H", "3a", 0, 0, 0.0922], ["H", "9b", 0.0488, 0.1214, 0.9707], ["Mn", "3a", 0, 0, 0.3807], ["As", "9b", 0.15, 0.4415, 0.3285], ["S", "9b", 0.0454, 0.8108, 0.5488], ["S", "9b", 0.1305, 0.4156, 0.9282]], "relaxed_in": "r²SCAN", "starting_structure": "a measured one from the Crystallography Open Database"}, "values": {"refractive_index_at_long_wavelengths": 2.45, "electronic_permittivity": 6.02, "refractive_index_at_589_nm": 2.64, "refractive_index_at_589_nm_by_polarisation": {"across c": 2.72, "along c": 2.48}, "birefringence_at_long_wavelengths": 0.217, "birefringence_at_589_nm": 0.239, "abbe_number": 9.0, "onset_of_direct_absorption_at_1_per_μm_eV": 2.94, "onset_above_band_gap_eV": 0.04, "onset_of_direct_absorption_at_10_per_μm_eV": 3.08, "direct_absorption_at_589_nm_per_μm": 0, "efficiency_of_an_ideal_solar_cell_0.5_μm_thick_by_direct_absorption_percent": 5.2}, "ground_state": {"method": "r²SCAN", "program": "dft", "energy_above_hull_meV_per_atom": 0, "magnetic_order": "antiferromagnetic"}, "notes_on_the_results": {"notes": ["Every transition is moved up by 0.84 eV, which makes the least direct gap 2.93 eV, as in HSE06. The band gap in HSE06 is 2.90 eV, and without phonons nothing is absorbed between the two.", "The transition across r²SCAN's least direct gap is weak: its Kane energy 2|p|²/m is 0.18 eV, as a mean over polarisations (0.15 across c and 0.23 along c). The first transition at that point whose mean Kane energy is 1 eV or more lies 0.79 eV higher.", "The polarisations' onsets lie close together: their spread, from where one reaches 1 per μm to where all do, is 0.06 eV.", "Up to 10 eV, the mean ε₂, smoothed, has peaks of 7.4 at 4.8 eV and 8.0 at 7.4 eV.", "Sunlight (AM1.5G) offers 2.4 mA/cm² above the band gap of 2.90 eV, of which a film 500 nm thick on a mirror, with no reflection at its front, absorbs 2.2. With only the radiative loss of a perfect absorber with that gap, a film's efficiency would be 5.2%.", "The order of its spins splits polarisations that the given structure makes alike, so the spread of the onsets is unsure, and the birefringence may owe something to that order.", "The remaining notes are on the crystal's structure and ground state.", "Without a U, the gap in r²SCAN of a compound with moments on an open d shell can be several times too narrow."]}, "run_times": {"this_property": ["HSE06 single point with band energies (30 atoms, 18 k-points, bands at 8 k-points, spin-polarised): 1.9 min on 32 vCPUs (AMD EPYC).", "r²SCAN single point with independent-particle optics, 2 runs (30 atoms, 64 k-points, spin-polarised): 64 s (1 k-point for the optics, 57 empty bands) and 38 min (118 empty bands) on 16 vCPUs (AMD EPYC).", "Together these used 12 vCPU-hours."]}}